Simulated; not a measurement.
{"formula": "C10H14CoN8O2", "space_group": "P-1", "property": "effective masses", "method": {"name": "r²SCAN+rVV10 without spin–orbit coupling or phonons, as the bare bands' conductivity masses, averaged over each edge's carriers at 300 K", "program": "The DFT code and BoltzTraP2 26.3.1", "known_error": "We have no test on magnets or on bands as narrow as its electrons' and holes', whose masses depend strongly on the functional, and whose real carriers often hop as small polarons."}, "notes": ["A carrier's mass is the harmonic mean over directions.", "The distance to the next band is the least at one k-point, among the states within 0.1 eV of the edge.", "The moments are held in their order, which a real crystal may have lost at 300 K. Another order, even of nearly the same energy, can halve or double a heavy mass.", "Values are capped at 50 mₑ. A heavier mass is only rough, and the interpolation's noise can make it far too light.", "The remaining notes are on the crystal's structure and ground state.", "Without a U, the gap in r²SCAN+rVV10 of a compound with moments on an open d shell can be several times too narrow.", "r²SCAN+rVV10 can choose the wrong magnetic order, or give one to a crystal that really has none."], "caution": "Some of these results are doubtful; see the notes after them.", "values": {"electron_mass_mₑ": "over 50", "electron_masses_by_direction_mₑ": {"at 6° from b": 39, "at 5° from a": "over 50", "at 2° from the normal to the ab plane": "over 50"}, "electron_density_of_states_mass_mₑ": 15, "effective_density_of_conduction_states_at_300_K_per_cm3": 1.5e+21, "distance_to_the_next_conduction_band_of_its_spin_eV": 1.4, "hole_mass_mₑ": 32, "hole_masses_by_direction_mₑ": {"at 18° from [110]": 14, "at 16° from a": 42, "normal to the ab plane": "over 50"}, "hole_density_of_states_mass_mₑ": 15, "effective_density_of_valence_states_at_300_K_per_cm3": 1.5e+21, "distance_to_the_next_valence_band_of_its_spin_eV": 0.06}, "structure": {"cell": {"a": 6.21, "b": 7.332, "c": 8.101, "alpha": 101.73, "beta": 105.94, "gamma": 100.51}, "sites": [["Co", "1a", 0, 0, 0], ["C", "2i", 0.1539, 0.8078, 0.5353], ["C", "2i", 0.2146, 0.6447, 0.9046], ["C", "2i", 0.2352, 0.3341, 0.8788], ["C", "2i", 0.4434, 0.1223, 0.288], ["C", "2i", 0.4333, 0.6867, 0.4036], ["O", "2i", 0.2357, 0.1231, 0.2607], ["N", "2i", 0.1723, 0.7903, 0.956], ["N", "2i", 0.2091, 0.1818, 0.9052], ["N", "2i", 0.273, 0.4942, 0.8361], ["N", "2i", 0.39, 0.7943, 0.5573], ["H", "2i", 0.0395, 0.6643, 0.5037], ["H", "2i", 0.096, 0.8719, 0.4259], ["H", "2i", 0.1454, 0.896, 0.6574], ["H", "2i", 0.3831, 0.3061, 0.5636], ["H", "2i", 0.335, 0.5361, 0.3651], ["H", "2i", 0.378, 0.7472, 0.291], ["H", "2i", 0.5019, 0.0489, 0.1829]], "relaxed_in": "r²SCAN+rVV10", "starting_structure": "a measured one from the Crystallography Open Database"}, "ground_state": {"method": "r²SCAN+rVV10", "program": "dft", "energy_above_hull_meV_per_atom": 226, "magnetic_order": "antiferromagnetic"}, "notes_on_the_results": {"notes": ["Electrons: 38.9 mₑ at 6° from b, 110 at 5° from a and 1500 at 2° from the normal to the ab plane, with a harmonic mean of 84. Their density-of-states mass, with all bands and valleys, is 15.5 mₑ. At the edge's own wavevector, the next band of its spin lies 1.42 eV higher. Among the states within 0.1 eV of the edge, that vertical distance falls to about 1.40 eV.", "Holes: 14.5 mₑ at 18° from [110], 41.7 at 16° from a and 2200 normal to the ab plane, with a harmonic mean of 32.1. Their density-of-states mass, with all bands and valleys, is 15.3 mₑ. At the edge's own wavevector, the next band of its spin lies 0.13 eV lower. Among the states within 0.1 eV of the edge, that vertical distance falls to about 0.06 eV.", "The gap of these bands, 1.63 eV, is well under HSE06's, 4.35, but HSE06 can overstate the gaps of such compounds, so either may be the nearer.", "The magnetic cell is twice as large as the crystal's primitive cell. That folds the bands, so the next band can be the same one, brought from another wavevector.", "The remaining notes are on the crystal's structure and ground state.", "Its volume ends 8% smaller and its cell's c ends 6% shorter than in the measured structure from which it began. The calculation leaves out thermal and zero-point expansion."]}, "run_times": {"this_property": ["r²SCAN+rVV10 single point with band energies, 5 runs (70 atoms, 60 k-points, spin-polarised): from 84 s (bands at 2 k-points) to 3.9 min (bands at 320 k-points) on 16 vCPUs (AMD EPYC), summing to 13 min.", "BoltzTraP2, band interpolation and Boltzmann transport (70 atoms, 6 bands, 99 irreducible k-points): 2 s on 4 vCPUs (Intel Xeon).", "Together these used 3.4 vCPU-hours."]}}